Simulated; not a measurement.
{"formula": "Li3BN2", "space_group": "P2_1/c", "property": "point defect", "of": {"defect": "B on N's site", "site": ["N", "4e", 0.0652, 0.5618, 0.7813]}, "method": {"name": "DD-RSH-CAM supercell at one k-point, with the atoms held where r²SCAN left them after a search in PBEsol, and corrected for its size", "program": "VASP 6.6.1, with our DFT code for the band gap and the permittivities, and pydefect 0.10.1 for the correction"}, "notes": ["Each charge's spin was chosen at a k-point that splits degenerate levels, and in PBEsol unless another came close there, so a higher one may be the true one. Only the nearest neighbours are listed, so longer bonds may be left out.", "The remaining notes are on the crystal's structure and ground state.", "The gap in r²SCAN is typically 20 to 30% too narrow, by our tests."], "caution": "Some of these results are doubtful; see the notes after them.", "structure": {"cell": {"a": 5.105, "b": 7.039, "c": 6.722, "beta": 112.85}, "sites": [["Li", "4e", 0.2428, 0.2078, 0.3136], ["Li", "4e", 0.2487, 0.5126, 0.1247], ["Li", "4e", 0.2503, 0.5167, 0.5012], ["B", "4e", 0.2851, 0.6803, 0.8239], ["N", "4e", 0.0652, 0.5618, 0.7813], ["N", "4e", 0.4938, 0.2032, 0.1338]], "relaxed_in": "r²SCAN", "starting_structure": "a calculated one from the Materials Project"}, "values": {"host_band_gap_eV": 5.92, "stable_charges": [2, 1, 0, -1, -2], "transition_levels": [{"charges": "+2/+1", "above_valence_band_eV": 0.29, "below_conduction_band_eV": 5.64}, {"charges": "+1/0", "above_valence_band_eV": 1.6, "below_conduction_band_eV": 4.32}, {"charges": "0/-1", "above_valence_band_eV": 3.44, "below_conduction_band_eV": 2.48}, {"charges": "-1/-2", "above_valence_band_eV": 4.22, "below_conduction_band_eV": 1.7}]}, "ground_state": {"method": "r²SCAN", "program": "our DFT code", "energy_above_hull_meV_per_atom": 0, "magnetic_order": "none"}, "notes_on_the_results": {"notes": ["Charges from +2 to −2 were calculated, in a supercell of 96 atoms whose images lie 9.7 Å apart. There, at one mean-value k-point, away from Γ, VASP relaxed 15 defect structures with PBEsol, and then, with r²SCAN, the best at each charge that the defect held. A relaxation stops, often at its first step in the second functional, once it is predicted to gain under 4 meV more in the first or 8 meV in the second, and that gain is counted. One that runs out of steps may have up to 50 meV left. The size correction (after Kumagai and Oba) uses a static permittivity of 7.7 to 11.2 by axis. Of two sites it is on the one that is lowest at a charge of −2, by 0.18 eV in PBEsol. Its other charges were started only there, and on another site its levels may differ.", "VASP then ran DD-RSH-CAM on six of the defect's structures and on the perfect cell, with the atoms held. Those are the states that were stable in r²SCAN or might become so, and the hybrid hasn't tested any other charge. The valence-band top is the perfect cell's highest level, moved by r²SCAN's step from its k-point to the true top, and the gap of 5.9 eV is DD-RSH-CAM's by our DFT code. DD-RSH-CAM's share of exact exchange falls from 100% at short range to 28% at long range, which is the inverse of the crystal's electronic permittivity, and is half way between at 0.4 Å.", "As the Fermi level rises through the gap, the defect's charge goes from +2 to +1, then 0, then −1, then −2. (+2/+1) lies 0.29 eV above the valence-band top and 5.64 eV below the conduction-band bottom. (+1/0) lies 1.60 eV above the valence-band top and 4.32 eV below the conduction-band bottom. (0/−1) lies 3.44 eV above the valence-band top and 2.48 eV below the conduction-band bottom. (−1/−2) lies 4.22 eV above the valence-band top and 1.70 eV below the conduction-band bottom.", "Counting from the valence-band top, the study from r²SCAN's energies, in HSE06's gap of 4.7 eV, has (+2/+1) at 0.06 eV; (+1/0) at 0.98 eV; (0/−1) unsettled at 2.58 eV; (−1/−2) at 3.55 eV. That puts (+2/+1) 4.64 eV, (+1/0) 3.73 eV and (−1/−2) 1.15 eV below HSE06's conduction-band bottom. That study's energy at a charge of −1 isn't plain r²SCAN's, whose self-interaction tends to spread a carrier. The trapped hole's energy is taken from its orbital, as calculated in the same structure without that carrier.", "At a charge of −2, it has 1 B at 1.51 Å and 6 Li at 2.14 to 2.28 Å, where N had 1 B at 1.34 Å and 6 Li at 2.01 to 2.43 Å. At a charge of −1, with one unpaired electron and 67% of the atoms' spin on one B and one N, it has 1 B at 1.53 Å and 5 Li at 2.18 to 2.25 Å, where N had 1 B at 1.34 Å and 5 Li at 2.01 to 2.17 Å. At a charge of 0, with two unpaired electrons and 70% of the atoms' spin on one B and one N, it has 1 B at 1.57 Å and 5 Li at 2.23 to 2.29 Å, where N had 1 B at 1.34 Å and 5 Li at 2.01 to 2.17 Å. At a charge of +1, with one unpaired electron and 51% of the atoms' spin on one B, it has 1 B at 1.59 Å and 5 Li at 2.27 to 2.36 Å, where N had 1 B at 1.34 Å and 5 Li at 2.01 to 2.43 Å, and lies 0.3 Å off the site. At a charge of +2, it has 1 B at 1.61 Å and 3 Li at 2.28 to 2.33 Å, where N had 1 B at 1.34 Å and 3 Li at 2.01 to 2.08 Å, and lies 0.3 Å off the site.", "At a charge of +2, DD-RSH-CAM leaves a force of 2.0 eV/Å, net of any in the perfect cell, on an atom, so that state might gain up to some tenths of an eV by relaxing. With self-interaction taken out, the study in r²SCAN traps a hole 3.55 eV from the valence-band top, at a charge of −1. Methods can differ by half an eV or more on such a carrier, even on one structure.", "That near the valence-band top, and at so high a charge, (+2/+1) may not lie in the gap at all, given the error of the correction for the cell's size.", "In the study in r²SCAN, the last hole at a charge of +2 is bound hardly more deeply, if at all, than one that traps itself in the perfect crystal, which gains perhaps 0.26 eV with its self-interaction avoided. So it may belong or pass to the host, and that charge may not be stable."], "on_the_method": {"known_error": "This sort of defect wasn't checked systematically, but donors' levels deeper than 0.1 eV were 0.4 eV from measured ones on average, and anion vacancies' 0.2 eV."}}, "run_times": {"this_property": ["Our DFT code, r²SCAN DFPT permittivity and Born charges with their ground state (24 atoms, 48 k-points, further k-points of its own for the field's response): 12 s on 16 vCPUs (AMD EPYC).", "Our DFT code, RPA@r²SCAN dielectric matrix at one q-point with its ground state (24 atoms, 4 k-points, 928 empty bands, 150 eV screening cutoff): 36 s on 16 vCPUs (Intel Xeon).", "Our DFT code, DD-RSH-CAM single point (24 atoms, 24 k-points): 17 s on 16 vCPUs (AMD EPYC).", "Our DFT code, DD-RSH-CAM's screened stand-in single point with band energies (24 atoms, 24 k-points, bands at 3 k-points): 27 s on 16 vCPUs (AMD EPYC).", "Our DFT code, r²SCAN single point (24 atoms, 48 k-points): 10 s on 4 vCPUs (Intel Xeon).", "Our DFT code, HSE06 single point with band energies (24 atoms, 24 k-points, bands at 3 k-points): 40 s on 16 vCPUs (AMD EPYC).", "Our DFT code, r²SCAN single point with band energies (24 atoms, 90 k-points, bands at 4 k-points): 18 s on 4 vCPUs (AMD EPYC).", "Our DFT code, r²SCAN DFPT Γ-point phonons, permittivity and Born charges with their ground state (24 atoms, 48 k-points, further k-points of its own for the field's response): 36 s on 16 vCPUs (AMD EPYC).", "pydefect, finite-size charge corrections, 27 runs: 2 to 3 s each on 4 vCPUs, summing to 60 s.", "Its runs, timed or not, include those on the perfect crystal, and the semilocal search for the defect's structures."]}}